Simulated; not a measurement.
{"formula": "SrAgGa3", "space_group": "Cmcm", "property": "Bader charges", "method": {"name": "r²SCAN, with Bader's analysis of the density", "program": "our DFT code", "known_error": "In our tests on over 100 crystals, our DFT code's and VASP's mean charges of an element differed by 0.01 e in the median, and by about 0.3 e at most, in perchlorates, where our DFT code's match a calculation with all the electrons."}, "notes": ["Sites are numbered by element in the order of the structure's list, and are given only where an element's atoms differ by 0.05 e or more.", "A Bader charge is not an oxidation state: in a salt it's usually smaller, and in an alloy it also counts how the atoms share the space.", "Our own script averages the atoms' charges, and gives any maximum of the density on a bond between two like atoms of a non-metal or metalloid to those atoms.", "Electrons between the atoms, as in an electride, count as an atom's unless the density has a maximum there."], "values": {"mean_charges_e": {"Sr": 1.39, "Ag": -0.62, "Ga": -0.25}, "charges_of_unlike_sites_e": {"Ga1": -0.44, "Ga2": -0.16}, "mean_basin_volumes_Å3": {"Sr": 19.4, "Ag": 24.1, "Ga": 21.0}}, "structure": {"cell": {"a": 6.536, "b": 10.774, "c": 6.046}, "sites": [["Sr", "4c", 0, 0.2341, 0.25], ["Ag", "4c", 0, 0.8936, 0.25], ["Ga", "4c", 0, 0.6511, 0.25], ["Ga", "8e", 0.2876, 0, 0]], "relaxed_in": "r²SCAN", "starting_structure": "a calculated one, made by putting other elements into a structure from the Materials Project or the Crystallography Open Database and relaxing it with the learned potential PET-OMat"}, "ground_state": {"method": "r²SCAN", "program": "our DFT code", "energy_above_hull_meV_per_atom": 0, "magnetic_order": "none"}, "run_times": {"this_property": ["Our DFT code, r²SCAN single point with Bader charges (10 atoms, 384 k-points): 35 s on 4 vCPUs (AMD EPYC)."]}}